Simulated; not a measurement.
{"formula": "RaSb2F12", "space_group": "C2", "property": "spin–orbit splittings at the band edges", "method": {"name": "r²SCAN with spin–orbit coupling", "program": "dft", "known_error": "In our tests on 11 semiconductors with no atom heavier than tellurium, r²SCAN's split-off energies were typically 5% under the measured ones (in Carrier and Wei, arXiv:cond-mat/0403409), while its gaps are usually too narrow, and its spin splittings have had only one test against measurement (Sakano et al., arXiv:1205.3005)."}, "notes": ["The bands, and so the gap, were made self-consistent with spin–orbit coupling, with no atom moved.", "Coordinates of k are in the reciprocal axes of the conventional cell.", "The remaining notes are on the crystal's structure and ground state.", "Nearly all the compounds of Ra from which the hull is built are copies of like elements' compounds, so a missing competing phase is likelier than usual.", "The gap of a halide in r²SCAN+rVV10 is typically 25 to 35% too narrow, by our tests."], "values": {"r²SCAN_gap_without_the_coupling_eV": 5.98, "r²SCAN_gap_with_the_coupling_eV": 5.98, "valence_top_at": "near k = (0.52, 0.19, −0.56)", "conduction_bottom_at": "Γ", "valence_spin_splitting_meV": 4, "conduction_spin_splitting_meV": 0, "conduction_spin_splitting_coefficient_α_eV_Å": "under 0.05"}, "structure": {"cell": {"a": 4.987, "b": 9.894, "c": 9.735, "beta": 100.08}, "sites": [["Ra", "2a", 0, 0, 0], ["Sb", "4c", 0.0182, 0.2987, 0.7314], ["F", "4c", 0.0821, 0.4415, 0.1501], ["F", "4c", 0.1491, 0.1529, 0.6426], ["F", "4c", 0.1788, 0.9108, 0.2805], ["F", "4c", 0.2117, 0.3661, 0.4236], ["F", "4c", 0.2378, 0.2385, 0.9073], ["F", "4c", 0.244, 0.691, 0.7912]], "relaxed_in": "r²SCAN+rVV10", "starting_structure": "a guess, made by putting other elements into another crystal's structure, with its cell estimated from like compounds, by learned potentials and a fit to DFT's volumes"}, "ground_state": {"method": "r²SCAN+rVV10", "program": "dft", "energy_above_hull_meV_per_atom": 0, "magnetic_order": "none"}, "notes_on_the_results": {"notes": ["Without the coupling, neither edge is a threefold level that lies clear of the other bands, so no split-off energy is given.", "Spins at the valence edge: the band's two branches lie 4.2 meV apart. The edge is a valley away from the k-points at which time reversal makes them meet, so it has no linear coefficient.", "Spins at the conduction edge: the band's two branches lie within 1 meV of each other. Near Γ they have no splitting that is linear in k, or one with a coefficient under 0.05 eV Å. The fit gives about 0.010, which is too small to be resolved here.", "The remaining notes are on the crystal's structure and ground state.", "The crystal's relaxation began in space group P1 with 15 atoms in the primitive cell, and ended within 0.03 Å of the higher symmetry of space group C2."]}, "run_times": {"this_property": ["r²SCAN single point (15 atoms, 48 k-points): 35 s on 4 vCPUs (Intel Xeon).", "r²SCAN single point (15 atoms, 192 k-points): 25 s on 16 vCPUs (Intel Xeon).", "r²SCAN single point with band energies, 2 runs (15 atoms, 48 k-points): 21 s (bands at 51 k-points) and 45 s (bands at 169 k-points) on 16 vCPUs (Intel Xeon).", "r²SCAN+SOC single point with band energies (15 atoms, 48 k-points, with a search for the band edges over many further k-points): 10 min on 16 vCPUs (Intel Xeon).", "Together these used 3.2 vCPU-hours."]}}